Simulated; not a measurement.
{"series": "Crystals in P6_3/mcm with 2 Cu, 4+6 Zr and 6 X in the primitive cell: Hall coefficients", "what_changes": "the element X, and at times its site or the structure's type", "about": "These values are gathered from the members' own records, and the series may have further members that aren't given here. A pair of members is compared in the methods that have both. The methods disagree on it if two put it in opposite orders, each by more than any stated margin, and it's otherwise too close to tell if one is within that margin. Signs are counted likewise. A percentage is null where the mean size is within the margin. Agreement between methods doesn't show that they're right.", "quantities": [{"quantity": "the mean weak-field Hall coefficient at 295 K, for equal mean free paths, in 1e-10 m³/C", "methods_and_checks": ["Plane-wave PAW DFT, on perfect crystals at zero pressure, some of which may really be disordered, or stable only at another pressure or temperature. The main method is r²SCAN. Every method takes the main one's 0 K lattice. The transport is semiclassical, and the scattering isn't calculated: all states are assumed to have equal paths. The mean is a third of the Hall tensor's trace, and is negative for electrons. Our Hall coefficients missed their lab check, which was fixed beforehand for equal paths. In 15 nonmagnetic compounds at room temperature, two of them silicides and none an aluminide, the main method's differed from the measured ones by a median 59%, with one sign wrong, and 5 of 14 elements' signs were wrong too. For equal times the compounds' differed by 57%, with no sign wrong. With the phonons' own scattering they differed by 39%, with no sign wrong, in the 14 that gave a value. Most of the measurements are of films or were read off figures, and three doubtful ones were left out. Other studies of three of our worst misses, which we looked for only afterwards, differ from those used by up to tenfold and lie nearer to ours, so these figures may overstate our errors up to twofold."], "members": [{"member": "Zr5CuSn3 (P6_3/mcm)", "note": "In HSE06 the program warned of a possible lower state, with a gap or unpaired spins, though true metals can get that warning too. None was searched for. For a field along at least one axis, the Hall coefficient's sign depends on the scattering. At 0 K, finer settings move r²SCAN's Hall tensor for equal paths and times by over 5% of its largest component. In r²SCAN its ρλ differs 3.2-fold between directions, so a polycrystal's Hall coefficient can lie far from this mean. In r²SCAN with spin–orbit coupling the Hall tensor's terms change sharply with energy, which our row of energies may not resolve, so at 295 K it may be 10% off or more. ", "r²SCAN": 1.56, "PBEsol": 1.13, "LAK": 1.99, "HSE06": 3.12, "r²SCAN with spin–orbit coupling": 2.16}, {"member": "Zr5CuSb3 (P6_3/mcm)", "note": "In HSE06 the program warned of a possible lower state, with a gap or unpaired spins, though true metals can get that warning too. None was searched for. In r²SCAN its ρλ differs 3.4-fold between directions, so a polycrystal's Hall coefficient can lie far from this mean.", "r²SCAN": -4.54, "PBEsol": -4.74, "LAK": -3.86, "HSE06": -3.8, "r²SCAN with spin–orbit coupling": -4.78}, {"member": "Zr5CuBi3 (P6_3/mcm)", "note": "In HSE06 the program warned of a possible lower state, with a gap or unpaired spins, though true metals can get that warning too. None was searched for. In r²SCAN its bands' parts of the mean Hall coefficient for equal paths nearly cancel, so unequal scattering could change even its sign. In r²SCAN its ρλ differs 3.2-fold between directions, so a polycrystal's Hall coefficient can lie far from this mean.", "r²SCAN": -1.16, "PBEsol": -1.55, "LAK": -0.185, "HSE06": -0.613, "r²SCAN with spin–orbit coupling": -1.34}], "agreement": {"margin": 0.05, "all methods": {"on_each_member's_sign": {"agree": 3, "disagree": 0}, "on_each_pair's_order": {"agree": 3, "disagree": 0}}, "PBEsol against r²SCAN": {"on_each_member's_sign": {"agree": 3, "disagree": 0}, "on_each_pair's_order": {"agree": 3, "disagree": 0}, "mean_difference": -0.34, "mean_absolute_difference_as_percent_of_the_mean_size": 14.0, "mean_absolute_difference_in_changes_between_members_as_percent_of_their_mean_size": 3.8}, "LAK against r²SCAN": {"on_each_member's_sign": {"agree": 3, "disagree": 0}, "on_each_pair's_order": {"agree": 3, "disagree": 0}, "mean_difference": 0.695, "mean_absolute_difference_as_percent_of_the_mean_size": 28.7, "mean_absolute_difference_in_changes_between_members_as_percent_of_their_mean_size": 8.9}, "HSE06 against r²SCAN": {"on_each_member's_sign": {"agree": 3, "disagree": 0}, "on_each_pair's_order": {"agree": 3, "disagree": 0}, "mean_difference": 0.949, "mean_absolute_difference_as_percent_of_the_mean_size": 39.2, "mean_absolute_difference_in_changes_between_members_as_percent_of_their_mean_size": 16.6}, "r²SCAN with spin–orbit coupling against r²SCAN": {"on_each_member's_sign": {"agree": 3, "disagree": 0}, "on_each_pair's_order": {"agree": 3, "disagree": 0}, "mean_difference": 0.06, "mean_absolute_difference_as_percent_of_the_mean_size": 14.0, "mean_absolute_difference_in_changes_between_members_as_percent_of_their_mean_size": 13.8}}}, {"quantity": "the mean weak-field Hall coefficient at 295 K, for equal relaxation times, in 1e-10 m³/C", "methods_and_checks": ["Plane-wave PAW DFT, on perfect crystals at zero pressure, some of which may really be disordered, or stable only at another pressure or temperature. The main method is r²SCAN. Every method takes the main one's 0 K lattice. The transport is semiclassical, and the scattering isn't calculated: all states are assumed to have equal times. The mean is a third of the Hall tensor's trace, and is negative for electrons. Our Hall coefficients missed their lab check, which was fixed beforehand for equal paths. In 15 nonmagnetic compounds at room temperature, two of them silicides and none an aluminide, the main method's differed from the measured ones by a median 59%, with one sign wrong, and 5 of 14 elements' signs were wrong too. For equal times the compounds' differed by 57%, with no sign wrong. With the phonons' own scattering they differed by 39%, with no sign wrong, in the 14 that gave a value. Most of the measurements are of films or were read off figures, and three doubtful ones were left out. Other studies of three of our worst misses, which we looked for only afterwards, differ from those used by up to tenfold and lie nearer to ours, so these figures may overstate our errors up to twofold."], "members": [{"member": "Zr5CuSn3 (P6_3/mcm)", "note": "In HSE06 the program warned of a possible lower state, with a gap or unpaired spins, though true metals can get that warning too. None was searched for. For a field along at least one axis, the Hall coefficient's sign depends on the scattering. At 0 K, finer settings move r²SCAN's Hall tensor for equal paths and times by over 5% of its largest component. In r²SCAN its ρλ differs 3.2-fold between directions, so a polycrystal's Hall coefficient can lie far from this mean. In r²SCAN with spin–orbit coupling the Hall tensor's terms change sharply with energy, which our row of energies may not resolve, so at 295 K it may be 10% off or more. ", "r²SCAN": 0.133, "PBEsol": 0.063, "LAK": 0.076, "HSE06": 1.7, "r²SCAN with spin–orbit coupling": 0.293}, {"member": "Zr5CuSb3 (P6_3/mcm)", "note": "In HSE06 the program warned of a possible lower state, with a gap or unpaired spins, though true metals can get that warning too. None was searched for. In r²SCAN its ρλ differs 3.4-fold between directions, so a polycrystal's Hall coefficient can lie far from this mean.", "r²SCAN": -2.35, "PBEsol": -2.91, "LAK": -2.25, "HSE06": -1.76, "r²SCAN with spin–orbit coupling": -1.7}, {"member": "Zr5CuBi3 (P6_3/mcm)", "note": "In HSE06 the program warned of a possible lower state, with a gap or unpaired spins, though true metals can get that warning too. None was searched for. In r²SCAN its bands' parts of the mean Hall coefficient for equal paths nearly cancel, so unequal scattering could change even its sign. In r²SCAN its ρλ differs 3.2-fold between directions, so a polycrystal's Hall coefficient can lie far from this mean.", "r²SCAN": -0.607, "PBEsol": -0.705, "LAK": -0.637, "HSE06": -0.528, "r²SCAN with spin–orbit coupling": 1.15}], "agreement": {"margin": 0.05, "all methods": {"on_each_member's_sign": {"agree": 2, "disagree": 1}, "on_each_pair's_order": {"agree": 2, "disagree": 1}}, "PBEsol against r²SCAN": {"on_each_member's_sign": {"agree": 3, "disagree": 0}, "on_each_pair's_order": {"agree": 3, "disagree": 0}, "mean_difference": -0.243, "mean_absolute_difference_as_percent_of_the_mean_size": 23.6, "mean_absolute_difference_in_changes_between_members_as_percent_of_their_mean_size": 19.7}, "LAK against r²SCAN": {"on_each_member's_sign": {"agree": 3, "disagree": 0}, "on_each_pair's_order": {"agree": 3, "disagree": 0}, "mean_difference": 0.00433, "mean_absolute_difference_as_percent_of_the_mean_size": 6.1, "mean_absolute_difference_in_changes_between_members_as_percent_of_their_mean_size": 6.3}, "HSE06 against r²SCAN": {"on_each_member's_sign": {"agree": 3, "disagree": 0}, "on_each_pair's_order": {"agree": 3, "disagree": 0}, "mean_difference": 0.745, "mean_absolute_difference_as_percent_of_the_mean_size": 72.4, "mean_absolute_difference_in_changes_between_members_as_percent_of_their_mean_size": 59.9}, "r²SCAN with spin–orbit coupling against r²SCAN": {"on_each_member's_sign": {"agree": 2, "disagree": 1}, "on_each_pair's_order": {"agree": 2, "disagree": 1}, "mean_difference": 0.856, "mean_absolute_difference_as_percent_of_the_mean_size": 83.1, "mean_absolute_difference_in_changes_between_members_as_percent_of_their_mean_size": 64.3}}}, {"quantity": "the transverse magnetoresistance at 295 K, in 10 T and for a path of 10 nm, in %", "methods_and_checks": ["Plane-wave PAW DFT, on perfect crystals at zero pressure, some of which may really be disordered, or stable only at another pressure or temperature. The main method is r²SCAN. Every method takes the main one's 0 K lattice. The transport is semiclassical, and the scattering isn't calculated: all states are assumed to have equal paths. It's a mean over three axes at right angles, and has no lab check."], "members": [{"member": "Zr5CuSn3 (P6_3/mcm)", "note": "In HSE06 the program warned of a possible lower state, with a gap or unpaired spins, though true metals can get that warning too. None was searched for.", "r²SCAN": 3.7, "PBEsol": 3.6, "LAK": 3.8, "HSE06": 3.9, "r²SCAN with spin–orbit coupling": 3.5}, {"member": "Zr5CuSb3 (P6_3/mcm)", "note": "In HSE06 the program warned of a possible lower state, with a gap or unpaired spins, though true metals can get that warning too. None was searched for.", "r²SCAN": 3.1, "PBEsol": 3.2, "LAK": 3.1, "HSE06": 3.1, "r²SCAN with spin–orbit coupling": 3.1}, {"member": "Zr5CuBi3 (P6_3/mcm)", "note": "In HSE06 the program warned of a possible lower state, with a gap or unpaired spins, though true metals can get that warning too. None was searched for.", "r²SCAN": 3.1, "PBEsol": 3.2, "LAK": 3.1, "HSE06": 3.1, "r²SCAN with spin–orbit coupling": 2.9}], "agreement": {"margin": 0.01, "all methods": {"on_each_member's_sign": {"agree": 3, "disagree": 0}, "on_each_pair's_order": {"agree": 2, "disagree": 0, "too_close_to_tell": 1}}, "PBEsol against r²SCAN": {"on_each_member's_sign": {"agree": 3, "disagree": 0}, "on_each_pair's_order": {"agree": 2, "disagree": 0, "too_close_to_tell": 1}, "mean_difference": 0.0333, "mean_absolute_difference_as_percent_of_the_mean_size": 3.0, "mean_absolute_difference_in_changes_between_members_as_percent_of_their_mean_size": 33.3}, "LAK against r²SCAN": {"on_each_member's_sign": {"agree": 3, "disagree": 0}, "on_each_pair's_order": {"agree": 2, "disagree": 0, "too_close_to_tell": 1}, "mean_difference": 0.0333, "mean_absolute_difference_as_percent_of_the_mean_size": 1.0, "mean_absolute_difference_in_changes_between_members_as_percent_of_their_mean_size": 16.7}, "HSE06 against r²SCAN": {"on_each_member's_sign": {"agree": 3, "disagree": 0}, "on_each_pair's_order": {"agree": 2, "disagree": 0, "too_close_to_tell": 1}, "mean_difference": 0.0667, "mean_absolute_difference_as_percent_of_the_mean_size": 2.0, "mean_absolute_difference_in_changes_between_members_as_percent_of_their_mean_size": 33.3}, "r²SCAN with spin–orbit coupling against r²SCAN": {"on_each_member's_sign": {"agree": 3, "disagree": 0}, "on_each_pair's_order": {"agree": 2, "disagree": 0, "too_close_to_tell": 1}, "mean_difference": -0.133, "mean_absolute_difference_as_percent_of_the_mean_size": 4.0, "mean_absolute_difference_in_changes_between_members_as_percent_of_their_mean_size": 33.3}}}]}